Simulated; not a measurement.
{"formula": "LaY2Mg3Rh2Pt", "space_group": "Amm2", "property": "Bader charges", "method": {"name": "r²SCAN, with Bader's analysis of the density", "program": "our DFT code", "known_error": "In our tests on over 100 crystals, our DFT code's and VASP's mean charges of an element differed by 0.01 e in the median, and by about 0.3 e at most, in perchlorates, where our DFT code's match a calculation with all the electrons."}, "notes": ["A Bader charge is not an oxidation state: in a salt it's usually smaller, and in an alloy it also counts how the atoms share the space.", "Our own script averages the atoms' charges, and gives any maximum of the density on a bond between two like atoms of a non-metal or metalloid to those atoms.", "Electrons between the atoms, as in an electride, count as an atom's unless the density has a maximum there.", "The values leave out spin–orbit coupling."], "structure": {"cell": {"a": 4.057, "b": 12.666, "c": 7.511}, "sites": [["La", "2a", 0, 0, 0], ["Y", "4d", 0, 0.207, 0.3745], ["Mg", "2b", 0.5, 0, 0.3425], ["Mg", "4e", 0.5, 0.1244, 0.6958], ["Rh", "4e", 0.5, 0.1668, 0.0763], ["Pt", "2a", 0, 0, 0.5717]], "relaxed_in": "r²SCAN", "starting_structure": "a calculated one from the Open Quantum Materials Database"}, "values": {"mean_charges_e": {"La": 1.23, "Y": 1.59, "Mg": 1.4, "Rh": -2.59, "Pt": -3.44}, "mean_basin_volumes_Å3": {"La": 22.9, "Y": 16.9, "Mg": 7.4, "Rh": 35.8, "Pt": 42.6}}, "ground_state": {"method": "r²SCAN", "program": "our DFT code", "energy_above_hull_meV_per_atom": 8, "magnetic_order": "none"}, "run_times": {"this_property": ["Our DFT code, r²SCAN single point with Bader charges (9 atoms, 480 k-points): 47 s on 4 vCPUs (AMD EPYC)."]}}